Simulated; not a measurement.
{"formula": "Co2NiIrGa4", "space_group": "R-3m", "property": "magnetic moments under pressure", "method": {"name": "r²SCAN, from cells of slightly less and more volume with the shape and atoms relaxed, at 0 K", "program": "dft", "known_error": "In our tests of r²SCAN on three strongly magnetic metals, the net moment's fall with pressure was within 12% of the measured one in two of them, but three times too small in YFe₂, and in 29 crystals whose d ln m/d ln V was 1 or more, another meta-GGA found no magnetic order in half, and typically differed by a factor of two in the rest."}, "notes": ["The values leave out spin–orbit coupling.", "The remaining notes are on the crystal's structure and ground state.", "r²SCAN puts the magnetic metals Cr, Fe and Co too low in energy beside many of their compounds, so one that has been made can seem unstable, most of all where that element is among its competing phases.", "r²SCAN can give a metal moments that are too large, or that the real one lacks, and can choose the wrong order."], "caution": "The crystal's structure or ground state is in some doubt; see the notes after the results.", "structure": {"cell": {"a": 4.141, "c": 20.294}, "sites": [["Co", "6c", 0, 0, 0.2517], ["Ni", "3a", 0, 0, 0], ["Ir", "3b", 0, 0, 0.5], ["Ga", "6c", 0, 0, 0.1224], ["Ga", "6c", 0, 0, 0.3728]], "relaxed_in": "r²SCAN", "starting_structure": "a calculated one from the Alexandria database"}, "values": {"log_moment_slope_with_log_volume": 1.38, "hydrostatic_bulk_modulus_GPa": 181}, "ground_state": {"method": "r²SCAN", "program": "dft", "energy_above_hull_meV_per_atom": 37, "magnetic_order": "antiferromagnetic"}, "notes_on_the_results": {"notes": ["With 2% less and more volume (steps of 0.02 in ln V), and the shape and atoms relaxed, in the same magnetic order, the pressure changes by +3.80 and −3.45 GPa, which is a bulk modulus of 181 GPa. Each 1% of volume changes a by 0.34% and c by 0.32%.", "The integral of the spin density's size, which is 0.43 μB per atom, changes by −2.82% when squeezed and by +2.72% when stretched, so d ln m/d ln V is 1.38.", "The remaining notes are on the crystal's structure and ground state.", "In its magnetic order, a distortion strains the crystal by up to 0.5% and shifts atoms by up to 0.02 Å, which is averaged out in the structure that is given."]}, "run_times": {"this_property": ["r²SCAN relaxation in a fixed cell, 9 runs (16 atoms, 420 k-points, spin-polarised): from 24 s (1 step) to 72 s (4 steps) on 16 vCPUs (Intel Xeon), summing to 7.9 min."]}}